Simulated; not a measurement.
{"formula": "KMn(CN)3", "space_group": "P2_1/c", "property": "band gap and magnetic moments under pressure", "method": {"name": "r²SCAN, from cells of slightly less and more volume with the shape and atoms relaxed, at 0 K", "program": "dft", "known_error": "In our tests of r²SCAN on nine mostly stiff crystals without moments, the gap's dE/d ln V was on average 1.0 eV from the measured one and its dE/dP 7 meV per GPa, though a soft crystal's error per GPa can be many times that, and those tests say nothing of a magnet's slopes."}, "notes": ["The remaining notes are on the crystal's structure and ground state.", "r²SCAN can choose the wrong magnetic order, or give one to a crystal that really has none."], "caution": "The crystal's structure or ground state is in some doubt; see the notes after the results.", "values": {"gap_slope_with_pressure_meV_per_GPa": -118, "gap_slope_with_log_volume_eV": 3.09, "least_direct_gap_slope_with_log_volume_eV": 2.28, "log_moment_slope_with_log_volume": 0.21, "hydrostatic_bulk_modulus_GPa": 26.2}, "structure": {"cell": {"a": 6.777, "b": 7.376, "c": 11.997, "beta": 123.34}, "sites": [["K", "4e", 0.2178, 0.0769, 0.7447], ["Mn", "2a", 0, 0, 0], ["Mn", "2d", 0.5, 0, 0.5], ["C", "4e", 0.2384, 0.1485, 0.4646], ["C", "4e", 0.3182, 0.7202, 0.9611], ["C", "4e", 0.3836, 0.0179, 0.3137], ["N", "4e", 0.0807, 0.2414, 0.4434], ["N", "4e", 0.205, 0.648, 0.4378], ["N", "4e", 0.3122, 0.032, 0.2002]], "relaxed_in": "r²SCAN", "starting_structure": "a measured one from the Crystallography Open Database"}, "ground_state": {"method": "r²SCAN", "program": "dft", "energy_above_hull_meV_per_atom": 138, "band_gap_eV": 0.28, "magnetic_order": "ferrimagnetic", "kind_of_order_is_decided_in_this_method": false}, "notes_on_the_results": {"notes": ["With 1% less and more volume (steps of 0.01 in ln V), and the shape and atoms relaxed, in the same magnetic order, the pressure changes by +0.27 and −0.26 GPa, which is a bulk modulus of 26.2 GPa. Each 1% of volume changes a by 0.44%, b by 0.22% and c by 0.34%, and the angles too.", "The r²SCAN gap changes by −31 meV when squeezed and by +30 meV when stretched, so dE/d ln V is 3.09 eV and dE/dP is −117.8 meV per GPa.", "The least direct gap changes by −23 meV when squeezed and by +22 meV when stretched, so its dE/d ln V is 2.28 eV and its dE/dP is −86.9 meV per GPa.", "The integral of the spin density's size, which is 0.38 μB per atom, changes by −0.22% when squeezed and by +0.20% when stretched, so d ln m/d ln V is 0.21. The net moment doesn't change.", "The remaining notes are on the crystal's structure and ground state.", "The magnetic order is undecided, since the lowest states are too close to rank with confidence.", "Against the structure on which the magnetic orders were first compared, the lowest one's relaxation strains the crystal by up to 3.0% and shifts atoms by up to 0.08 Å.", "Calculated moments can open a gap as narrow as this crystal's in one that is really a metal, as r²SCAN's do in TaSe₂, though a real gap may also be wider."]}, "run_times": {"this_property": ["r²SCAN relaxation in a fixed cell, 7 runs (32 atoms, 90 k-points, spin-polarised): from 57 s (2 steps) to 1.8 min (5 steps) on 16 vCPUs (AMD EPYC), summing to 9.5 min.", "r²SCAN single point with band energies, 3 runs (32 atoms, 90 k-points, spin-polarised): from 54 s (bands at 101 k-points) to 72 s (bands at 116 k-points) on 16 vCPUs (AMD EPYC), summing to 3.3 min.", "Together these used 3.4 vCPU-hours."]}}